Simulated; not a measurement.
{"formula": "Cu6Fe2SnS8", "space_group": "P-4m2", "property": "piezoelectric response", "method": {"name": "PBEsol+U (U = 3.5 eV on Fe), from the Berry phases and stresses of strained cells, the Born charges and the vibrations at Γ, at 0 K, in its magnetic order", "program": "dft", "known_error": "In our tests of r²SCAN on three crystals like wurtzite, d₃₃ was 2 to 20% from the measured one, and a soft crystal's coefficients, or those whose electrons' and atoms' parts largely cancel, can be much further off; none of those tests was on a magnet or was in PBEsol+U."}, "notes": ["The coefficients are the independent ones of one domain, in Voigt's notation, with x along a and y in the plane of a and b. e is for a held strain, and d for a free crystal.", "The values leave out spin–orbit coupling.", "The remaining notes are on the crystal's structure and ground state.", "r²SCAN can choose the wrong magnetic order, or give one to a crystal that really has none."], "caution": "Some of these results are doubtful; see the notes after them.", "values": {"largest_longitudinal_e_C_per_m2": null, "largest_longitudinal_d_pC_per_N": null, "largest_shear_d_pC_per_N": null, "size_of_hydrostatic_d_pC_per_N": null, "largest_longitudinal_g_mV_m_per_N": null, "largest_thickness_coupling_k2_percent": null, "largest_shear_thickness_coupling_k2_percent": null, "largest_clamped_film_e31f_C_per_m2": null, "largest_harvesting_figure_GPa": null, "e_C_per_m2": null, "d_pC_per_N": null}, "structure": {"cell": {"a": 7.555, "c": 5.341}, "sites": [["Cu", "2g", 0, 0.5, 0.5035], ["Cu", "4h", 0.2515, 0.2515, 0], ["Fe", "1a", 0, 0, 0], ["Fe", "1d", 0, 0, 0.5], ["Sn", "1c", 0.5, 0.5, 0.5], ["S", "4j", 0.2427, 0, 0.251], ["S", "4k", 0.2358, 0.5, 0.242]], "relaxed_in": "r²SCAN", "starting_structure": "a measured one from the Crystallography Open Database"}, "ground_state": {"method": "r²SCAN", "program": "dft", "energy_above_hull_meV_per_atom": 9, "magnetic_order": "ferrimagnetic"}, "notes_on_the_results": {"notes": ["In r²SCAN the gap is under 0.3 eV, so the crystal was relaxed again in PBEsol+U, with a U of 3.5 eV on Fe. These results are for that crystal, and the structure that is given is the one from which it began. The new cell is 2.0% smaller, and its gap on the k-mesh is 0.17 eV. Part of any difference from a crystal whose values are in another functional is then the functional's.", "The numbers that follow are only as calculated, and are too unsure to count as results. In PBEsol+U the least direct gap is only 0.23 eV, under our limit of 0.3 eV, below which the response to a field may not be converged.", "Piezoelectric stress coefficients, with x along a and y in the plane of a and b: e₁₅ = −0.25 and e₃₁ = −0.23 C/m². Strain coefficients, for a free crystal, as calculated but too unsure to count: d₁₅ = −7.0 and d₃₁ = −2.7 pC/N.", "Elastic constants, with the atoms free and no field: C₁₁ = 133, C₁₂ = 47.5, C₁₃ = 65.6, C₃₃ = 117, C₄₄ = 35.4 and C₆₆ = 18.7 GPa.", "The longitudinal e is largest in size along (x, y, z) = (0.82, 0.00, 0.58), at −0.28 C/m². Of that, +0.27 comes from the electrons with the atoms held, and −0.55 from the atoms' shifts.", "A plate's most nearly longitudinal thickness vibration has a coupling k² of up to 0.3%, with the plate's normal along (x, y, z) = (0.81, 0.00, 0.59). Along it, the static permittivity with the cell held is 20.3, and the stiffness against stretching is 133 GPa. A shear thickness vibration's k² is up to 0.9%, with the normal along a. Its motion is along (x, y, z) = (0.00, 0.00, 1.00), with an e of 0.25 C/m² in size and a stiffness at zero field of 35.4 GPa. The static permittivity along that normal is 20.2.", "In a film that its substrate holds in the plane, the transverse coefficient e₃₁,f, which is the charge on its faces for a stretch in the plane, is up to 0.27 C/m² in size, with the film's normal along (x, y, z) = (0.84, 0.00, 0.54). With that normal, e₃₁,f is +0.27 C/m² for a stretch along (x, y, z) = (−0.54, 0.00, 0.84), against +0.24 for one across that. Of the +0.27, −0.19 comes from the electrons with the atoms held, and +0.46 from the atoms' shifts. The harvesting figure e₃₁,f²/ε is up to 0.4 GPa, with the normal along (x, y, z) = (0.84, 0.00, 0.54), where the film's relative permittivity is 20.3.", "In size, the largest longitudinal d is 3.7 pC/N, along (x, y, z) = (0.82, 0.00, 0.58). The largest voltage coefficient g of a plate with electrodes on its faces, which is d over the free crystal's permittivity, both along its normal, is 20.5 mV m/N, along (x, y, z) = (0.82, 0.00, 0.58). The largest shear coefficient of any cut is 7.0 pC/N in size, with the field along a, and the shear in a plane that contains the field. The crystal isn't polar, so an equal pressure on all sides gives no polarisation.", "The remaining notes are on the crystal's structure and ground state.", "Calculated moments can open a gap as narrow as this crystal's in one that is really a metal, as r²SCAN's do in TaSe₂, though a real gap may also be wider."]}, "run_times": {"this_property": ["r²SCAN+U single point, 4 runs (17 atoms, spin-polarised): from 12 s (16 k-points, light settings) to 38 s (128 k-points) on 4 vCPUs (AMD EPYC), summing to 81 s.", "r²SCAN+U single point (17 atoms, 175 k-points, spin-polarised): 25 s on 16 vCPUs (AMD EPYC).", "r²SCAN+U relaxation (17 atoms, 72 k-points, spin-polarised, 5 steps): 30 s on 16 vCPUs (AMD EPYC).", "r²SCAN+U search for the lowest filling of the orbitals (17 atoms, 8 k-points, spin-polarised, light settings): 26 s on 4 vCPUs (AMD EPYC).", "PBEsol+U single point, 12 runs (17 atoms, spin-polarised): from 8 s (16 k-points, light settings) to 44 s (45 k-points) on 4 vCPUs (AMD EPYC), summing to 5.2 min.", "PBEsol+U search for the lowest filling of the orbitals, 2 runs (17 atoms, 8 k-points, spin-polarised, light settings): 12 to 17 s each on 4 vCPUs (AMD EPYC).", "PBEsol+U relaxation (17 atoms, 72 k-points, spin-polarised, 5 steps): 16 s on 16 vCPUs (AMD EPYC).", "PBEsol+U single point with band energies, 2 runs (17 atoms, 175 k-points, spin-polarised): 21 s (bands at 18 k-points) and 42 s (bands at 67 k-points) on 16 vCPUs.", "PBEsol+U DFPT Γ-point phonons, permittivity and Born charges with their ground state (17 atoms, 175 k-points, 1,400-point k-mesh for the field's response in a reduced basis, spin-polarised): 36 min on 32 vCPUs (AMD EPYC).", "PBEsol+U single point with Berry-phase polarisation, 5 runs (17 atoms, 324 k-points, spin-polarised): 3.2 to 6.6 min each on 16 vCPUs (AMD EPYC), summing to 25 min.", "Together these used 27 vCPU-hours."]}}